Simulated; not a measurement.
{"formula": "YCuGeTe3", "space_group": "Pnma", "property": "relaxed structure and formation energy", "method": {"name": "r²SCAN+rVV10", "program": "dft"}, "notes": ["The values with spin–orbit coupling rest on a further run, with no atom moved. All the others leave it out.", "The hull is built from a list of measured and predicted phases of these elements, in the same method. Most of those were relaxed by a learned potential and then loosely by DFT, which in a few left the potential's cell as it was.", "In our tests the cohesive energies of 22 transition metals missed by 0.4 eV per atom on average, and a compound carries its elements' errors in proportion.", "A label such as Te1 counts that element's sites, in the structure's order.", "Our list of phases has no other structure of this formula, so none was compared.", "r²SCAN+rVV10 puts Cu's and Ag's filled d levels too high, so such a compound's gap is typically 0.6 to 1.1 eV too narrow, and can close."], "caution": "Some of these results are doubtful; see the notes after them.", "values": {"formation_energy_eV_per_atom": -0.63, "energy_above_hull_meV_per_atom": 128, "cohesive_energy_eV_per_atom": 3.97, "band_gap_eV": 0.68, "gap_is_direct": false, "least_direct_gap_eV": 0.7, "density_g_per_cm3": 6.12, "volume_Å3_per_atom": 27.48, "magnetic_order": "none", "formation_energy_with_spin_orbit_eV_per_atom": -0.623, "band_gap_with_spin_orbit_eV": 0.62, "least_direct_gap_with_spin_orbit_eV": 0.64, "dimensions_of_bonding": 3, "is_polar": false, "nearest_neighbours_Å": {"Cu–Te": 2.56, "Cu–Ge": 2.63, "Y–Te": 3.09}, "neighbours": {"Y": "7 Te at 3.09 to 3.45 Å and 2 Cu at 3.49 Å", "Cu": "4 Te (1 at 2.56, 2 at 2.60 and 1 at 2.76 Å), 2 Ge at 2.63 Å and 2 Y at 3.49 Å [CuTe₄ tetrahedron, angles 98 to 115°]", "Ge": "2 Cu at 2.63 Å (110° apart) and 5 Te (1 at 2.89, 2 at 3.07 and 2 at 3.16 Å)", "Te1": "1 Cu at 2.76 Å, 2 Ge at 3.07 Å and 3 Y (2 at 3.16 and 1 at 3.21 Å)", "Te2": "2 Cu at 2.60 Å (112° apart), 1 Ge at 2.89 Å and 2 Y at 3.13 and 3.45 Å", "Te3": "1 Cu at 2.56 Å, 2 Y at 3.09 Å and 2 Ge at 3.16 Å"}, "shortest_distances_of_other_pairs_Å": {"Y–Ge": 3.59}, "lowest_mixture_of_other_formulas": [{"formula": "Cu3GeTe4", "space_group": "I-42m", "share_of_atoms": 0.444, "formation_energy_eV_per_atom": -0.117, "structure_is_by_analogy": true}, {"formula": "Y2Te3", "space_group": "Fddd", "share_of_atoms": 0.417, "formation_energy_eV_per_atom": -1.685, "structure_is_from": "the Materials Project"}, {"formula": "Ge", "share_of_atoms": 0.083}, {"formula": "GeTe", "space_group": "R-3m", "share_of_atoms": 0.056, "formation_energy_eV_per_atom": -0.069, "structure_is_from": "Alexandria"}], "energy_above_that_mixture_meV_per_atom": 128}, "structure": {"cell": {"a": 12.436, "b": 4.313, "c": 12.294}, "sites": [["Y", "4c", 0.0365, 0.25, 0.1914], ["Cu", "4c", 0.2643, 0.25, 0.7881], ["Ge", "4c", 0.2281, 0.25, 0.41], ["Te", "4c", 0.0983, 0.25, 0.9376], ["Te", "4c", 0.2883, 0.25, 0.1827], ["Te", "4c", 0.4532, 0.25, 0.871]], "relaxed_in": "r²SCAN+rVV10", "before_relaxation": {"source": "a calculated one from the Open Quantum Materials Database", "space_group": "Pnma", "cell": {"a": 12.375, "b": 4.36, "c": 12.486}, "sites": [["Y", "4c", 0.0321, 0.25, 0.194], ["Cu", "4c", 0.2677, 0.25, 0.7934], ["Ge", "4c", 0.2242, 0.25, 0.4156], ["Te", "4c", 0.0986, 0.25, 0.9415], ["Te", "4c", 0.2861, 0.25, 0.1888], ["Te", "4c", 0.4611, 0.25, 0.8717]]}}, "notes_on_the_results": {"notes": ["DFT reaches this structure both by itself and after a learned potential has taken the relaxation's first steps. No distortion of lower symmetry was looked for, except any that an order of spins or orbitals brings, so the crystal may be unstable against one.", "With a gap as narrow as this crystal's, r²SCAN+rVV10 can put the wrong valley lowest, as it does in Ge.", "Through its 7 Te, Y shares faces with 2 Ge, edges with 4 Y and 4 Cu, and corners with 2 Y, 1 Cu and 6 Ge. Through its 4 Te, Cu shares faces with 2 Ge, edges with 4 Y, and corners with 1 Y and 2 Cu (Cu–Te–Cu 112°). Through its 5 Te, Ge shares faces with 2 Y and 2 Cu, edges with 2 Ge, and corners with 6 Y.", "The formation energy is relative to hcp Y (ferromagnetic in r²SCAN+rVV10, unlike the real metal; the moments lower that metal by about 40 meV per Y atom), fcc Cu, diamond Ge and trigonal Te.", "No moments survive from a start with parallel spins.", "The band gap is indirect, from a point near k = (0.06, 0.06, 0.17) to Γ. At their nearest, the two edges' k-points lie 0.12 Å⁻¹ apart. The least direct gap lies at a point near k = (0, 0.04, 0). Here k is in the reciprocal axes of the conventional cell."], "on_the_method": {"known_error": "On compounds with a large volume per atom in our tests, it missed measured formation enthalpies by 0.06 eV per atom and volumes by 1.7% on average. Its competing phases and elements may have used any of our builds. Put on one zero, their energies agreed within 0.13 meV per atom in nine of ten, but about one magnetic run in fifty ended in another state."}}, "run_times": {"relaxation_and_ground_state": ["The learned potential PET-MAD, first guess at the structure, which DFT may not use (24 atoms): 20 s on 4 vCPUs (AMD EPYC).", "r²SCAN+rVV10 single point, 5 runs (24 atoms): from 17 s (81 k-points) to 37 s (96 k-points) on 16 vCPUs, summing to 2.2 min.", "r²SCAN+rVV10 single point (24 atoms, 20 k-points): 40 s on 4 vCPUs (Intel Xeon).", "r²SCAN+rVV10 relaxation, 2 runs (24 atoms): 19 s (32 k-points, 7 steps) and 26 s (20 k-points, 5 steps) on 16 vCPUs.", "r²SCAN+rVV10 single point with band energies, 3 runs (24 atoms, 32 k-points): from 17 s (bands at 19 k-points) to 76 s (bands at 71 k-points) on 16 vCPUs (Intel Xeon), summing to 2.1 min.", "r²SCAN+rVV10+SOC single point with band energies (24 atoms, 20 k-points, bands at 16 k-points): 93 s on 16 vCPUs (Intel Xeon).", "Together these used 1.8 vCPU-hours."]}}